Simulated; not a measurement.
{"formula": "Ca2PbI6", "space_group": "R-3m", "property": "band gap", "method": {"name": "HSE06, without phonons or spin–orbit coupling, but for the values that name the coupling", "program": "dft", "known_error": "In our tests on ten halides of Tl or Pb, HSE06 without spin–orbit coupling missed the measured gap by 0.3 eV on average, either way."}, "notes": ["HSE06's band edges were sought on its k-mesh, at points where the ground state's bands lie at or near their edges, and where its own levels pointed to a narrower gap. So a place that symmetry doesn't fix is usually taken from those bands, and is only rough.", "The change that spin–orbit coupling makes to the gap is from HSE06 made self-consistent with it.", "In our tests on five halides of Tl or Pb, HSE06's gap with the coupling was 0.4 to 1.0 eV narrower than the measured one.", "Coordinates of k are in the reciprocal axes of the conventional cell."], "structure": {"cell": {"a": 4.496, "c": 63.198}, "sites": [["Ca", "6c", 0, 0, 0.4451], ["Pb", "3a", 0, 0, 0], ["I", "6c", 0, 0, 0.0839], ["I", "6c", 0, 0, 0.1937], ["I", "6c", 0, 0, 0.303]], "relaxed_in": "r²SCAN+rVV10", "starting_structure": "a calculated one, made by putting other elements into a structure from the Materials Project or the Crystallography Open Database and relaxing it with the learned potential PET-OMat"}, "values": {"band_gap_eV": 3.3, "gap_type": "indirect, but nearly direct", "valence_top_at": "near k = (0.07, 0.07, 1.5)", "conduction_bottom_at": "zone-boundary point k = (0, 0, 1.5)", "least_direct_gap_eV": 3.33, "least_direct_gap_at": "zone-boundary point k = (0, 0, 1.5)", "band_gap_with_spin_orbit_eV": 2.38, "gap_type_with_spin_orbit": "direct, or nearly so", "least_direct_gap_with_spin_orbit_eV": 2.38}, "ground_state": {"method": "r²SCAN+rVV10", "program": "dft", "energy_above_hull_meV_per_atom": 1, "band_gap_eV": 2.94, "band_gap_with_spin_orbit_eV": 2.03, "magnetic_order": "none"}, "notes_on_the_results": {"notes": ["At their nearest, the two edges' k-points lie 0.20 Å⁻¹ apart."]}, "run_times": {"this_property": ["HSE06 single point with band energies, 2 runs (9 atoms): 17 s (16 k-points, bands at 2 k-points) and 20 s (25 k-points, bands at 4 k-points) on 16 vCPUs.", "HSE06+SOC single point with band energies (9 atoms, 16 k-points, bands at 2 k-points): 65 s on 32 vCPUs (Intel Xeon).", "Together these used 45 vCPU-minutes."]}}